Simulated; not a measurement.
{"formula": "LaIn0.375Sc0.625O3", "space_group": "Pnma", "property": "random alloy", "of": {"alloy": "LaIn1-xScxO3", "x": 0.625}, "method": {"name": "r²SCAN on a special quasirandom cell of 120 atoms, at 0 K and without the entropy of mixing; the gap is HSE06's without spin–orbit coupling, self-consistent on one k-point, plus what a dense mesh adds in the end members, and with degenerate band edges averaged", "program": "The DFT code, and icet 4.0 for the arrangement", "known_error": "In our tests on seven alloys with a gap and no moments, whose interaction parameters were between 0 and 0.25 eV, those lay 0.03 eV from measured or fitted values on average, usually above."}, "notes": ["The distances are means over each shared site's 6 nearest atoms."], "values": {"band_gap_eV": null, "end_members_gaps_in_this_structure_eV": {"LaInO3": 4.31, "LaScO3": 5.85}, "mixing_energy_meV_per_atom": 1.1, "interaction_parameter_eV_per_shared_site": 0.024, "formation_energy_eV_per_atom": -3.444, "density_g_per_cm3": 6.3, "volume_Å3_per_atom": 13.61, "volume_above_vegards_law_percent": 0.0, "mean_nearest_neighbour_distances_Å": {"In–O": 2.16, "Sc–O": 2.11}}, "structure": {"cell": {"a": 5.853, "b": 8.155, "c": 5.7}, "sites": [["La", "4c", 0.0477, 0.25, 0.4875], [{"In": 0.375, "Sc": 0.625}, "4a", 0, 0, 0], ["O", "4c", 0.4631, 0.25, 0.6035], ["O", "8d", 0.2019, 0.555, 0.7012]], "relaxed_in": "r²SCAN", "starting_structure": "one between the relaxed LaInO3 and LaScO3, both begun in the structure of LaInO3, which is a measured one from the Crystallography Open Database"}, "ground_state": {"method": "r²SCAN", "program": "dft", "energy_above_hull_meV_per_atom": 1}, "notes_on_the_results": {"notes": ["Its gap in HSE06 has no value. Taken as they stand, this cell's levels give 5.85 eV, but that is 0.6 eV above the line between the end members' gaps, and so small a cell probably lacks the clusters that would narrow it.", "The structure is the supercell's average, in LaInO3's symmetry, and the atoms lie up to 0.08 Å from its sites. A learned potential took the relaxation's first steps, and DFT finished it.", "The formation energy is relative to double hcp La, hcp Sc (ferromagnetic in r²SCAN, unlike the real metal; the moments lower that metal by about 40 meV per Sc atom), tetragonal In and O₂ molecules."]}, "run_times": {"this_property": ["r²SCAN single point (20 atoms, 36 k-points, spin-polarised): 3 s on one H100 GPU.", "r²SCAN single point (20 atoms, 150 k-points): 24 s on 4 vCPUs (Intel Xeon 6975P-C).", "r²SCAN relaxation (20 atoms, 36 k-points, 6 steps): 4 s on one H100 GPU.", "r²SCAN single point with band energies, 2 runs (20 atoms, 36 k-points): 9 s (bands at 4 k-points) and 50 s (bands at 72 k-points) on 4 vCPUs (Intel Xeon).", "The learned potential PET-MAD, first guess at the structure, which DFT may not use (20 atoms): 13 s on 4 vCPUs (Intel Xeon).", "r²SCAN single point, 5 runs (20 atoms): from 12 s (36 k-points, spin-polarised) to 50 s (150 k-points) on 4 vCPUs, summing to 2.0 min.", "r²SCAN relaxation, 3 runs (20 atoms): from 8 s (24 k-points, 2 steps) to 12 s (24 k-points, 6 steps) on 4 vCPUs (AMD EPYC), summing to 32 s.", "r²SCAN relaxation (120 atoms, 2×2×2 k-mesh, 4 steps): 3.5 min on 16 vCPUs (Intel Xeon).", "r²SCAN single point with band energies, 2 runs: 11 s (20 atoms, 36 k-points, bands at 72 k-points) and 63 s (120 atoms, 1 k-point, bands at 8 k-points) on 16 vCPUs (Intel Xeon).", "r²SCAN single point with band energies, 4 runs (20 atoms): from 10 s (6 k-points, bands at 5 k-points) to 24 s (36 k-points, bands at 15 k-points) on 4 vCPUs (Intel Xeon), summing to 73 s.", "The learned potential PET-MAD, relaxations of the shaken end members, with the choice of their supercell (120 atoms): 44 s on 4 vCPUs (Intel Xeon).", "HSE06 single point with band energies, 4 runs (20 atoms, bands at 5 k-points): from 20 s (24 k-points) to 49 s (6 k-points) on 16 vCPUs (Intel Xeon), summing to 2.0 min.", "icet and the learned potential PET-MAD, search for a special quasirandom structure, and its relaxation to start DFT from (120 atoms): 43 s on 4 vCPUs (Intel Xeon).", "r²SCAN+SOC single point with band energies (20 atoms, 6 k-points, bands at 5 k-points): 7 s on 16 vCPUs (Intel Xeon).", "r²SCAN+SOC single point with band energies (20 atoms, 6 k-points, bands at 5 k-points): 26 s on 4 vCPUs (Intel Xeon).", "HSE06 single point with unfolded bands (120 atoms, 1 k-point, bands at 5 k-points): 76 min on 16 vCPUs (Intel Xeon).", "Together these used 23 vCPU-hours and 6 s of an H100.", "Its runs, timed or not, include those on its pure end members."]}}